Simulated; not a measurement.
{"formula": "CuNiV4O12", "space_group": "C2", "property": "dielectric response", "method": {"name": "r²SCAN+U (U = 2.4 eV on Ni and 1 eV on V) finite displacements for the vibrations and the Born charges, by forces and Berry phases, and HSE06 perturbation theory for the electronic permittivity, at 0 K, in its magnetic order", "program": "dft", "known_error": "In our tests of this method on magnetic insulators in which HSE06 gave a value, most of them with a U, the electronic permittivity was typically 5% from the measured one (12 crystals, whose mean errors reached 10%), and the static one typically 7% (15, many measured at room temperature, whose mean errors reached 21%)."}, "notes": ["Perturbation theory here doesn't take r²SCAN with spin, so the electronic permittivity is HSE06's, on the same structure.", "The indices and the reflectance, at normal incidence, hold well below the gap and above the vibrations, and the polarisability is by Clausius and Mossotti's relation. A single permittivity is a mean over directions, and the single index and the reflectance follow from the mean electronic permittivity. The principal indices are listed lowest first, and the birefringence is their spread.", "Tensors have x along a and y in the plane of a and b, and a Born tensor is that of the atom at its site's listed position, with a row for each direction of the field. An element's sites are numbered in the structure's order.", "The listed frequencies are harmonic, at Γ and transverse, with each degenerate set given once. Stability away from Γ wasn't calculated.", "The static permittivity is for a cell that keeps its shape, so it leaves out any part from a piezoelectric strain.", "The remaining notes are on the crystal's structure and ground state.", "r²SCAN binds monovalent Cu in oxides too weakly against divalent Cu and the metal, by about 0.1 eV for each Cu atom in our test against measurement. So it makes Cu₂O unstable against CuO and Cu, though the real one is stable.", "r²SCAN+U can choose the wrong magnetic order, or give one to a crystal that really has none."], "caution": "Some of these results are doubtful; see the notes after them.", "structure": {"cell": {"a": 9.76, "b": 8.753, "c": 5.822, "beta": 109.39}, "sites": [["Cu", "2a", 0, -0.0021, 0], ["Ni", "2b", 0, 0.8363, 0.5], ["V", "4c", 0.1996, 0.5063, 0.4835], ["V", "4c", 0.205, 0.3229, 0.9915], ["O", "4c", 0.1103, 0.8376, 0.8924], ["O", "4c", 0.1203, 0.003, 0.4215], ["O", "4c", 0.1353, 0.4249, 0.1873], ["O", "4c", 0.1418, 0.4008, 0.6975], ["O", "4c", 0.1438, 0.6842, 0.4718], ["O", "4c", 0.1474, 0.1444, 0.9829]], "relaxed_in": "r²SCAN+U (U = 2.4 eV on Ni and 1 eV on V)", "starting_structure": "a calculated one from the Materials Project"}, "values": {"static_permittivity": 9.16, "electronic_permittivity": 4.17, "ionic_permittivity": 4.99, "refractive_index": 2.04, "principal_refractive_indices": [2.003, 2.032, 2.092], "birefringence": 0.089, "reflectance_below_the_gap": 0.117, "electronic_polarisability_Å3_per_formula_unit": 28.8, "static_permittivity_tensor": [[7.73, 0, -0.52], [0, 7.05, 0], [-0.52, 0, 12.7]], "electronic_permittivity_tensor": [[4.12, 0, -0.17], [0, 4.13, 0], [-0.17, 0, 4.26]], "born_charges_e": [{"site": "Cu", "mean": 2.59, "tensor": [[3.17, 0, -0.04], [0, 2.67, 0], [0.1, 0, 1.92]]}, {"site": "Ni", "mean": 2.53, "tensor": [[2.77, 0, 0.3], [0, 2.52, 0], [0.25, 0, 2.31]]}, {"site": "V1", "mean": 4.46, "tensor": [[3.79, -0.69, -0.74], [-0.31, 4.03, 0.17], [-0.64, -0.29, 5.57]]}, {"site": "V2", "mean": 4.73, "tensor": [[4.32, 0.82, -0.47], [0.49, 4.34, 0.07], [-0.78, 0.46, 5.54]]}, {"site": "O1", "mean": -1.86, "tensor": [[-3.15, 0.52, -0.88], [0.9, -1.0, -0.09], [-0.52, 0.05, -1.43]]}, {"site": "O2", "mean": -1.61, "tensor": [[-2.71, -0.38, -0.55], [-0.55, -0.91, 0.15], [-0.49, -0.04, -1.21]]}, {"site": "O3", "mean": -2.38, "tensor": [[-1.33, 0.77, 1.2], [0.62, -1.43, -1.53], [1.27, -2.21, -4.38]]}, {"site": "O4", "mean": -2.37, "tensor": [[-1.19, -0.69, 1.16], [-0.5, -1.41, 1.47], [1.06, 2.14, -4.52]]}, {"site": "O5", "mean": -1.71, "tensor": [[-1.29, 1.42, 0.09], [0.85, -2.97, -0.06], [-0.02, 0.3, -0.87]]}, {"site": "O6", "mean": -1.83, "tensor": [[-1.42, -1.69, 0.06], [-1.01, -3.25, 0.05], [-0.05, -0.34, -0.82]]}], "infrared_active_frequencies_cm-1": [80, 88, 101, 119, 122, 130, 136, 145, 150, 153, 167, 191, 192, 207, 219, 219, 228, 239, 252, 260, 283, 285, 295, 307, 319, 321, 333, 344, 346, 359, 364, 371, 400, 405, 430, 493, 538, 593, 594, 667, 675, 765, 789, 849, 862, 908, 915, 933, 935, 971, 972], "permittivity_that_each_adds": [0.03, 0.01, 0.0, 0.0, 0.62, 0.19, 0.05, 0.0, 0.0, 0.29, 0.12, 0.02, 0.0, 0.11, 0.02, 0.02, 0.02, 0.01, 0.18, 0.01, 0.11, 0.0, 0.04, 0.05, 0.06, 0.03, 0.0, 0.3, 0.01, 0.01, 0.01, 0.02, 0.0, 0.01, 0.16, 0.04, 0.0, 0.09, 0.0, 1.44, 0.0, 0.19, 0.01, 0.21, 0.21, 0.03, 0.15, 0.02, 0.06, 0.02, 0.01], "other_optical_frequencies_cm-1": [], "highest_polar_longitudinal_frequency_cm-1": 1041}, "ground_state": {"method": "r²SCAN+U", "program": "dft", "energy_above_hull_meV_per_atom": 10, "magnetic_order": "ferromagnetic", "kind_of_order_is_decided_in_this_method": false}, "notes_on_the_results": {"notes": ["Of the 4.99 that the ions add to the mean permittivity, 1.44 comes from the vibration at 667 cm⁻¹ (kinetic energy 78% O and 22% V) and 0.62 from that at 122 cm⁻¹ (69% Cu and 26% O). The polar vibrations' mean frequency, weighted by what each adds and taken over inverse squares, is 232 cm⁻¹. That leaves out those under 122 cm⁻¹, which together add only 0.03.", "The lowest optical vibration's kinetic energy is 60% O and 31% V, and the highest one's 85% O and 15% V.", "Where the gap without exact exchange is narrow or closed, as it is here, HSE06's electronic permittivity can be far off.", "For comparison, the crystal was relaxed again and calculated wholly in PBEsol, with a U of 7 eV on Cu, 6.2 eV on Ni and 2.4 eV on V. Its volume there is 0.8% larger. Its gap on the k-mesh is then 1.70 eV. That gives a mean electronic permittivity of 4.72 and a static one of 10.1, with the lowest vibration at 71 cm⁻¹. That relaxation, and any run in PBEsol with phonons or Berry phases, count in this record's times, but not in its values.", "The remaining notes are on the crystal's structure and ground state.", "The magnetic order is undecided, since the lowest states are too close to rank with confidence.", "The crystal has moments on Cu, which has no U, and in our tests on such compounds the gap in r²SCAN+U was typically a third of HSE06's."]}, "run_times": {"this_property": ["r²SCAN+U finite-difference Γ-point phonons with their ground state (18 atoms, 96 k-points, spin-polarised): 12 min on 16 vCPUs (AMD EPYC 9R45).", "r²SCAN+U single point with Berry-phase polarisation, 26 runs (18 atoms, 252 k-points, spin-polarised): 38 s to 2.7 min each on 16 vCPUs, summing to 41 min.", "r²SCAN+U single point with Berry-phase polarisation, 22 runs (18 atoms, 252 k-points, spin-polarised): 3.1 to 15 min each on 4 vCPUs, summing to 3.0 h.", "r²SCAN+U single point with Berry-phase polarisation, 7 runs (18 atoms, 252 k-points, spin-polarised): 6 to 7 s each on one H100 GPU, summing to 48 s.", "HSE06 single point (18 atoms, 36 k-points, spin-polarised): 69 s on 16 vCPUs (AMD EPYC).", "HSE06 DFPT permittivity and Born charges with their ground state (18 atoms, 36 k-points, further k-points of its own for the field's response, spin-polarised): 5.8 min on 32 vCPUs (AMD EPYC).", "PBEsol+U single point, 5 runs (18 atoms, spin-polarised): from 18 s (30 k-points, light settings) to 56 s (168 k-points) on 4 vCPUs (Intel Xeon), summing to 2.6 min.", "PBEsol+U search for the lowest filling of the orbitals, 2 runs (18 atoms, 12 k-points, spin-polarised, light settings): 7 to 74 s each on 4 vCPUs.", "PBEsol+U relaxation (18 atoms, 45 k-points, spin-polarised, 6 steps): 37 s on 4 vCPUs (AMD EPYC 9R45).", "PBEsol+U single point with band energies, 2 runs (18 atoms, 168 k-points, spin-polarised): 48 s (bands at 29 k-points) and 3.3 min (bands at 108 k-points) on 4 vCPUs.", "PBEsol+U DFPT Γ-point phonons, permittivity and Born charges with their ground state (18 atoms, 60 k-points, further k-points of its own for the field's response, spin-polarised): 2.4 min on 16 vCPUs (AMD EPYC).", "Together these used 30 vCPU-hours and 48 s of an H100."]}}